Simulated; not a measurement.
{"formula": "NaSrI2Br", "space_group": "P2_1/m", "property": "band gap", "method": {"name": "HSE06, without phonons or spin–orbit coupling, but for the values that name the coupling", "program": "dft"}, "notes": ["The change that spin–orbit coupling makes to the gap is from HSE06 made self-consistent with it."], "values": {"band_gap_eV": 4.8, "gap_type": "direct", "valence_top_at": "Γ", "conduction_bottom_at": "Γ", "least_direct_gap_eV": 4.8, "band_gap_with_spin_orbit_eV": 4.49, "least_direct_gap_with_spin_orbit_eV": 4.49}, "structure": {"cell": {"a": 7.649, "b": 4.624, "c": 11.023, "beta": 86.58}, "sites": [["Na", "2e", 0.2306, 0.25, 0.0105], ["Sr", "2e", 0.609, 0.25, 0.6555], ["I", "2e", 0.5754, 0.25, 0.1639], ["I", "2e", 0.9331, 0.25, 0.8277], ["Br", "2e", 0.2781, 0.25, 0.5092]], "relaxed_in": "r²SCAN+rVV10", "starting_structure": "a calculated one from the Alexandria database"}, "ground_state": {"method": "r²SCAN+rVV10", "program": "dft", "energy_above_hull_meV_per_atom": 62, "band_gap_eV": 4.38, "band_gap_with_spin_orbit_eV": 4.09, "magnetic_order": "none"}, "notes_on_the_results": {"on_the_method": {"known_error": "In our tests on ten ionic halides to which it gave 4 to 6 eV, HSE06 was 1.1 to 2.6 eV narrower than the measured band gap."}}, "run_times": {"this_property": ["HSE06 single point with band energies (10 atoms, 18 k-points, bands at 6 k-points): 19 s on 16 vCPUs (Intel Xeon).", "HSE06 single point (10 atoms, 12 k-points): 12 s on 16 vCPUs (Intel Xeon).", "HSE06+SOC single point (10 atoms, 12 k-points): 79 s on 16 vCPUs (Intel Xeon).", "Together these used 29 vCPU-minutes."]}}